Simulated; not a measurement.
{"formula": "La2RuIr3P4", "space_group": "P-4m2", "property": "Mössbauer parameters", "of": {"nucleus": "99Ru"}, "method": {"name": "r²SCAN", "program": "dft", "known_error": "In our tests its isomer shifts missed 11 measured ones by 0.06 mm/s on average, of a range of 1.9."}, "notes": ["The parameters are for atoms at rest. Velocities are for the γ ray of 89.4 keV. The coupling is eQVzz, for the excited level's tabulated quadrupole moment Q of +231 mb (Stone, IAEA, INDC(NDS)-0833, 2021).", "The isomer shift is against Ru metal, from the density at the nucleus by a straight line that is fitted to the measured shifts of 11 sites. Four of those are complex ions, which we calculated in salts of our own choice. We haven't compared this nucleus's calculated couplings with measured ones.", "Spin–orbit coupling is left out, which can move the gradients at and beside Ir. In our tests it moved some heavy elements' by next to nothing, and Bi's in Bi₂Se₃ by over half."], "values": {"sites": {"Ru": {"isomer_shift_mm_per_s": -0.56, "quadrupole_coupling_mm_per_s": -0.44, "Vzz_1e21_V_per_m2": -5.68, "asymmetry": 0, "Vzz_axis": "along c"}}}, "structure": {"cell": {"a": 4.215, "c": 9.563}, "sites": [["La", "2g", 0, 0.5, 0.2603], ["Ru", "1a", 0, 0, 0], ["Ir", "1b", 0.5, 0.5, 0], ["Ir", "2g", 0, 0.5, 0.6111], ["P", "1c", 0.5, 0.5, 0.5], ["P", "1d", 0, 0, 0.5], ["P", "2g", 0, 0.5, 0.8692]], "relaxed_in": "r²SCAN", "starting_structure": "a calculated one from the Alexandria database"}, "ground_state": {"method": "r²SCAN", "program": "dft", "energy_above_hull_meV_per_atom": 0, "magnetic_order": "none"}, "notes_on_the_results": {"notes": ["By Löwdin's projections, Ru's d orbitals hold 7.45 electrons, and dxy + dx²−y² − (dxz + dyz)/2 − dz² is −0.32, with z along the axis of Vzz. These counts move charge from anions to cations, so they compare only between sites with like neighbours, and to about 0.03 electron. A positive imbalance makes Vzz more positive, but uneven p orbitals, which aren't counted, often outweigh it."]}, "run_times": {"this_property": ["r²SCAN single point with electric field gradients, 2 runs (10 atoms): 16 s (1,152 k-points) and 20 s (2,352 k-points) on 16 vCPUs (AMD EPYC).", "r²SCAN single point (10 atoms, 576 k-points): 40 s on 4 vCPUs (AMD EPYC).", "Together these used 12 vCPU-minutes."]}}